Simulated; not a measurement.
{"formula": "TaNb6Bi", "space_group": "Pm-3", "property": "electric field gradients and quadrupole couplings", "method": {"name": "r²SCAN", "program": "dft", "known_error": "In our tests on 74 crystals, 83 quadrupole couplings of various elements lay typically 10% from the measured ones, and within 25% four times in five, though small ones can be far off."}, "notes": ["The gradients are for atoms at rest. Vzz is the tensor's principal value of largest size. A coupling is the size of eQVzz/h, for the isotope's tabulated quadrupole moment Q (Stone, IAEA, INDC(NDS)-0833, 2021).", "Spin–orbit coupling is left out, which can move the gradients at and beside Ta and Bi. In our tests it moved some heavy elements' by next to nothing, and Bi's in Bi₂Se₃ by over half."], "structure": {"cell": {"a": 5.321}, "sites": [["Ta", "1a", 0, 0, 0], ["Nb", "6f", 0.2396, 0, 0.5], ["Bi", "1b", 0.5, 0.5, 0.5]], "relaxed_in": "r²SCAN", "starting_structure": "a guess, made by putting other elements into another crystal's structure, and relaxing or resizing it with learned potentials"}, "values": {"sites": {"Ta": {"Vzz_1e21_V_per_m2": 0.0}, "Nb": {"Vzz_1e21_V_per_m2": -11.9, "asymmetry": 0.29, "Vzz_axis": "along ⟨100⟩", "isotope": "93Nb", "quadrupole_coupling_size_MHz": 92.0, "highest_NQR_line_MHz": 15.2}, "Bi": {"Vzz_1e21_V_per_m2": 0.0}}}, "ground_state": {"method": "r²SCAN", "program": "dft", "energy_above_hull_meV_per_atom": 0, "magnetic_order": "none"}, "notes_on_the_results": {"notes": ["By Löwdin's projections, Nb's d orbitals hold 4.41 electrons, and dxy + dx²−y² − (dxz + dyz)/2 − dz² is −0.03, with z along the axis of Vzz. These counts move charge from anions to cations, so they compare only between sites with like neighbours, and to about 0.03 electron. A positive imbalance makes Vzz more positive, but uneven p orbitals, which aren't counted, often outweigh it."]}, "run_times": {"this_property": ["r²SCAN single point with electric field gradients (8 atoms, 2,662 k-points): 9 s on 16 vCPUs (AMD EPYC).", "r²SCAN single point with electric field gradients (8 atoms, 1,372 k-points): 18 s on 4 vCPUs (AMD EPYC).", "r²SCAN single point (8 atoms, 686 k-points): 14 s on 4 vCPUs (AMD EPYC).", "Together these used 4.5 vCPU-minutes."]}}